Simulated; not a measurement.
{"formula": "Sr3Pt7Sn2", "space_group": "R-3m", "property": "electric field gradients and quadrupole couplings", "method": {"name": "r²SCAN", "program": "dft", "known_error": "These runs use's own PAW data, which differ from the ground state's."}, "notes": ["The gradients are for atoms at rest. Vzz is the tensor's principal value of largest size. A coupling is the size of eQVzz/h, for the isotope's tabulated quadrupole moment Q (Stone, IAEA, INDC(NDS)-0833, 2021). A site's number counts its element's sites in the structure's order.", "Spin–orbit coupling is left out, which can move the gradients at and beside Pt and Sn. In our tests it moved some heavy elements' by next to nothing, and Bi's in Bi₂Se₃ by over half."], "caution": "Some of these results are doubtful; see the notes after them.", "values": {"sites": {"Sr1": {"Vzz_1e21_V_per_m2": 3.1, "asymmetry": 0.0, "isotope": "87Sr", "quadrupole_coupling_size_MHz": 22.9, "highest_NQR_line_MHz": 3.81}, "Sr2": {"Vzz_1e21_V_per_m2": 0.25, "asymmetry": 0.0, "isotope": "87Sr", "quadrupole_coupling_size_MHz": 1.83, "highest_NQR_line_MHz": 0.304}, "Pt1": {"Vzz_1e21_V_per_m2": -19.3, "asymmetry": 0.0, "Vzz_axis": "along c"}, "Pt2": {"Vzz_1e21_V_per_m2": -15.6, "asymmetry": 0.12, "Vzz_axis": "at 38° to its shortest bond (to Sn)"}, "Sn": {"Vzz_1e21_V_per_m2": -12.9, "asymmetry": 0.0}}}, "structure": {"cell": {"a": 5.725, "c": 26.108}, "sites": [["Sr", "3a", 0, 0, 0], ["Sr", "6c", 0, 0, 0.1416], ["Pt", "3b", 0, 0, 0.5], ["Pt", "18h", 0.1647, 0.8353, 0.4149], ["Sn", "6c", 0, 0, 0.3317]], "relaxed_in": "r²SCAN", "starting_structure": "a calculated one from the Alexandria database"}, "ground_state": {"method": "r²SCAN", "program": "dft", "energy_above_hull_meV_per_atom": 73, "magnetic_order": "none"}, "notes_on_the_results": {"notes": ["By Löwdin's projections in the DFT code, Pt1's d orbitals hold 9.02 electrons, and dxy + dx²−y² − (dxz + dyz)/2 − dz² is +0.15, with z along the axis of Vzz; Pt2's d orbitals hold 9.06 electrons, and dxy + dx²−y² − (dxz + dyz)/2 − dz² is +0.12, with z along the axis of Vzz. These counts move charge from anions to cations, so they compare only between sites with like neighbours, and to about 0.03 electron. A positive imbalance makes Vzz more positive, but uneven p orbitals, which aren't counted, often outweigh it.", "The gradient at Pt1 and Pt2 is what is left of large parts that cancel.", "At Sr1, Sr2 and Sn, a coarser mesh of k-points may change the gradient by up to a quarter, or by 0.04 × 10²¹ V/m² where it is small.", "We haven't compared a gradient at Pt1 and Pt2 with measurement, so the known error doesn't cover it."]}, "run_times": {"this_property": ["r²SCAN single point with electric field gradients (12 atoms, 864 k-points): 3.2 min on 4 vCPUs (Intel Xeon).", "r²SCAN single point with electric field gradients on a coarser k-mesh as a check (12 atoms, 392 k-points): 34 s on 4 vCPUs (Intel Xeon).", "r²SCAN single point (12 atoms, 392 k-points): 26 s on 4 vCPUs (AMD EPYC).", "Together these used 17 vCPU-minutes."]}}